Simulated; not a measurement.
{"material": "amorphous Hf₃₁Si₂₅Al₂₂Y₂₂ oxide", "nominal_atomic_percent": {"Al": 7.91, "Hf": 11.15, "O": 64.03, "Si": 8.99, "Y": 7.91}, "how_its_cells_were_made": "The learned potential PET-MAD-S 1.6 cooled 6 melts of about 100 atoms (starting temperature 4300 to 4500 K) at 94 to 99 K/ps, with its pressure corrected to DFT's, to 45% of their starting temperature, and then to 300 K in a few ps. VASP, in r²SCAN+rVV10 without spin, then relaxed each glass's atoms and volume at 0 K. Springs kept the hot anions from pairing. So fast a quench leaves more disorder than a real glass has, and the composition may really crystallise or unmix.", "cell": "Number 2 of 6. One cell's values scatter about the glass's.", "atoms_in_the_cell": {"Al": 8, "Hf": 11, "O": 64, "Si": 9, "Y": 8}, "structure": {"method": "A learned potential's quench, last relaxed in r²SCAN+rVV10 by our DFT code.", "cubic_cell_side_angstrom": 10.882, "positions_angstrom": {"Al": [[2.88, 9.27, 8.27], [5.64, 6.75, 9.95], [2.81, 6.93, 1.42], [7.64, 5.29, 5.72], [9.48, 3.42, 4.35], [2.27, 10.22, 1.56], [4.72, 5.07, 5.36], [9.44, 7.42, 7.33]], "Hf": [[4.42, 2.8, 3.08], [5.08, 9.25, 2.76], [9.19, 0.02, 6.4], [5.85, 6.04, 2.37], [7.28, 0.72, 3.94], [1.45, 1.33, 4.42], [9.09, 6.25, 2.3], [10.51, 9.61, 3.55], [7.62, 8.03, 4.57], [1.1, 4.54, 2.79], [0.79, 0.8, 9.52]], "O": [[2.75, 5.5, 2.41], [2.16, 6.25, 10.7], [9.32, 4.62, 10.53], [4.82, 2.7, 1.2], [1.89, 7.98, 8.88], [2.45, 6.99, 5.83], [4.23, 6.69, 8.93], [4.39, 7.57, 1.93], [6.2, 10.17, 7.95], [10.55, 3.77, 8.08], [5.2, 3.0, 9.32], [0.16, 6.23, 1.72], [8.53, 2.16, 3.54], [6.66, 10.79, 2.12], [2.49, 2.62, 3.2], [10.64, 10.0, 10.22], [1.3, 10.75, 2.96], [1.93, 10.79, 7.93], [9.38, 7.72, 3.71], [8.85, 4.08, 5.77], [3.98, 9.97, 9.41], [8.02, 6.92, 6.37], [10.21, 2.17, 10.05], [0.0, 6.85, 6.58], [5.87, 0.22, 10.44], [0.31, 3.03, 4.41], [1.97, 0.35, 0.15], [4.97, 6.84, 5.3], [2.95, 0.4, 5.49], [1.95, 5.3, 8.37], [3.86, 8.88, 6.84], [5.43, 1.49, 4.21], [9.29, 9.15, 7.1], [3.78, 8.93, 4.28], [7.45, 5.07, 1.64], [5.12, 4.59, 3.63], [1.95, 8.5, 1.25], [3.95, 10.58, 1.84], [1.55, 2.14, 6.52], [3.33, 4.16, 5.72], [0.84, 8.45, 4.51], [6.76, 7.88, 2.7], [7.15, 5.84, 9.53], [10.1, 9.06, 1.61], [5.26, 5.7, 0.44], [9.65, 6.81, 8.97], [0.7, 3.46, 1.17], [7.44, 5.98, 4.07], [2.04, 2.36, 9.41], [9.92, 0.68, 1.63], [0.76, 5.64, 4.54], [8.86, 7.07, 0.43], [4.17, 1.35, 7.47], [9.72, 4.43, 2.92], [7.36, 0.92, 6.03], [7.5, 1.99, 0.66], [8.21, 10.33, 0.06], [6.25, 9.64, 4.53], [6.06, 8.43, 10.09], [7.95, 2.87, 8.62], [9.95, 1.18, 7.84], [6.14, 4.53, 6.28], [8.64, 10.03, 4.39], [10.72, 0.25, 5.1]], "Si": [[7.07, 0.44, 0.63], [2.65, 6.53, 9.13], [9.7, 10.31, 0.65], [3.75, 7.9, 5.52], [2.67, 1.09, 6.96], [5.61, 9.8, 9.39], [0.91, 7.06, 5.28], [9.53, 2.63, 8.56], [8.68, 6.04, 10.05]], "Y": [[6.12, 2.68, 7.46], [5.12, 10.61, 6.1], [1.29, 4.35, 6.46], [0.23, 7.77, 10.88], [9.47, 2.8, 1.32], [6.51, 3.85, 10.74], [0.82, 4.15, 9.99], [3.91, 1.52, 10.38]]}}, "density": {"method": "The volume that VASP's r²SCAN+rVV10 gave after the learned potential's quench.", "known_error": "It was 4% from the measured density (root mean square) in 45 oxide glasses and dense films.", "g_per_cm3": 5.37}, "thermal_conductivity": {"method": "Calculated by the harmonic theory of Allen and Feldman, in r²SCAN+rVV10 without spin, by our plane-wave PAW DFT code. That relaxed the cell's atoms again at its volume, to 0.003 eV/Å, and found its force constants by perturbation theory, at 500 eV and Γ. They were interpolated to 4×4×4 wavevectors, with the long-ranged forces of the Born charges. A mode's diffusivity sums its couplings to the others by the heat flux, and we gave that sum's delta function a Gaussian's standard deviation of 1.3 meV, which is four spacings of the lower half of the modes. The modes have Bose–Einstein statistics, and the structure is frozen at every temperature. Anharmonicity, the long free paths of sound waves, any electrons' heat and a film's interfaces are left out.", "known_error": "It usually reads low, and it failed its check on films. For about 55 bulk oxide glasses at room temperature, it gave a median 0.8 of the measured value, and 0.65 to 1.1 for eight in ten. About a quarter of those were measured as diffusivities, which we multiplied by our own heat capacities. For 19 oxide and nitride films the median was 0.8 too, but that range was 0.5 to 1.6, and it predicted the changes between one laboratory's films no better than assuming none. In–Zn and In–Ga–Zn oxides read 0.45 to 0.75, and no oxide of Hf or Zr could be checked. Other temperatures are nearly unchecked, and the cold values can be much lower still, as Si₃N₄'s was at 100 K.", "at_300_k_w_per_m_k": 0.737, "along_x_y_and_z_at_300_k_w_per_m_k": [0.786, 0.778, 0.649], "by_temperature_w_per_m_k": {"100 K": 0.374, "150 K": 0.512, "200 K": 0.612, "250 K": 0.684, "300 K": 0.737, "400 K": 0.806, "500 K": 0.847, "600 K": 0.872}}, "dielectric_response": {"method": "Perturbation theory in r²SCAN+rVV10 by our DFT code, on a shifted 2×2×2 mesh, with the ions' part from the harmonic modes at Γ. One soft mode can dominate that part in a cell.", "known_error": "These weren't themselves checked against measurements. In 356 oxide cells both constants were a median 2% above those of a method in VASP, whose static constant erred by about 25% against measured oxides. That one was 1.6 to 1.8 times too high for five of nine films with much La or Zr, and only 0.4 to 0.6 of the four highest measured constants, those of Nb₂O₅, SrTa₂O₆, LaLuO₃ and a bismuth borate.", "electronic_dielectric_constant": 3.3, "static_dielectric_constant": 11.5, "mean_born_charges_e": {"Al": 2.85, "Hf": 4.48, "O": -2.06, "Si": 3.27, "Y": 3.78}}, "run_times": ["r²SCAN+rVV10 relaxation, perturbation theory with a field and Allen–Feldman sums in our DFT code (100 atoms): 608 s on 16 vCPUs (AMD EPYC)."]}